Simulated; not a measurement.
{"material": "amorphous SiO₂/largely crystalline HfO₂ with an oxide layer of 75% Ac and 25% Sr", "family": "dipole layers between amorphous silica and largely crystalline hafnia", "design": {"dopant": "Ac", "codopant": "Sr", "share": 25}, "added_cations_1e14_per_cm2": {"Ac": 5.44, "Sr": 1.81}, "method": "Learned potentials made this structure. NEP89 quenched the two films, and PET-MAD relaxed them, and then, with every mass set to 25 u, melted the middle of the stack at 5000 K, held it at 3200 K for 4.5 ps, cooled it to 1400 K in 9 ps and then to 100 K, and relaxed it. r²SCAN at 500 eV (PAW, Γ point, dipole correction) then relaxed it for up to 12 steps, towards 0.12 eV/Å. Atoms tagged 0 stayed where the potentials put them, and those tagged 2 moved as one body. The undoped stacks' and crystalline oxides' values were calculated beforehand in the DFT code, with the same PAW files. A threshold shift is the vacuum step of a blank, which is the same stack with a layer of HfO₂, less this stack's.", "check_against_measurements": "This method missed its check: for six elements, differences between mean shifts were 0.32 V off, where 0.25 was allowed and predicting no change gives 0.44. That supports a large change's direction, and not its size. The other quantities are unchecked. No measured shift was compared for Ac. Measured with Sr alone, in other stacks: the most negative of five caps of unknown dose (Kirsch et al., Applied Physics Letters, 2008), whose shifts were 0.25 to 0.6 V in size (Sivasubramani et al., VLSI Symposium 2007).", "limits": "There is no silicon channel, gate metal or fixed charge, and the layer was put at the interface by hand. The potentials have no explicit long-range electrostatics. PET-MAD's energies favour large dipoles more than r²SCAN's do, so it probably exaggerates differences between layers. The slab's free faces can set its gap. The melt's height is fixed by an assumed volume for each oxide, which the added thickness mostly repeats.", "note": "This is one small glass. Its step scatters from glass to glass by 0.6 to 1.2 V, depending on the layer, so only the mean of many is a prediction. A state's shares are as the DFT code divides it among the atoms, and another division would give other shares.", "zero_of_the_shifts": "The blank only adds HfO₂ to HfO₂, which should shift nothing, yet its vacuum step lies 0.26 ± 0.05 V from that of the stack with no layer, for an unknown cause. So the zero of these shifts is unsure by about that much, and those from the blank were mostly more negative than the measured ones.", "threshold_shift_of_all_cells_V": {"mean": -0.721, "standard_error": 0.079, "cells": 128, "mean_from_the_stack_with_no_layer": -0.456}, "r2SCAN": {"vacuum_step_hafnia_less_silica_eV": 0.603, "slab_gap_eV": 3.456, "highest_filled_state_shares": {"O": 0.94, "Si": 0.0, "Hf": 0.04, "Ac": 0.02, "Sr": 0.0}, "lowest_empty_state_shares": {"O": 0.71, "Si": 0.26, "Hf": 0.01, "Ac": 0.01, "Sr": 0.02}, "threshold_shift_V": -1.748, "largest_force_left_eV_per_angstrom": 0.118, "dopants": {"Ac": {"effective_coordination_number": 6.23, "oxygen_bond_angstrom": 2.567, "share_of_its_oxygens_on_Si": 0.25, "share_of_its_oxygens_on_Hf": 0.75}, "Sr": {"effective_coordination_number": 3.9, "oxygen_bond_angstrom": 2.443, "share_of_its_oxygens_on_Si": 0.86, "share_of_its_oxygens_on_Hf": 0.14}}, "Si_O_Si_bridges": 44, "oxygens_on_one_Si": 8, "O_O_bonds": 0}, "structure_from_the_learned_potentials": {"cell_angstrom": [10.5, 10.5, 30.0], "elements": "O O O O O O O O O Si O O Si Si O Si Si Si O O O O O O O Si O O O O O Si O O O O O O O O O O Si Si Si O Si O O O Si O O O Si Si O O Si Si Si O Si O Si Si O O Si O Si Si O Hf O O Hf Hf Hf O O Hf Hf O O O O Hf O O O O Hf Hf Hf Hf Hf O O O O Hf Hf O O O Hf O Hf O O O Hf Hf O O Hf O O Hf O Hf O O O Hf Hf O O O O O O Hf O O O O O O O O O O Ac Ac O Sr Ac O O O Ac Sr O O O O O O Ac Ac O", "tags": "0110111011010100010100100010011100100001110011011111110100010000010011112111221212211112112211111122211222221222112122222212122111112212221211111111111111111111111", "positions_angstrom": [[2.528, 2.356, 7.974], [3.424, 8.91, 10.245], [9.183, 0.114, 10.893], [9.384, 2.866, 5.701], [2.468, 1.599, 12.529], [1.41, 3.974, 12.587], [9.61, 9.964, 13.486], [5.701, 1.542, 8.359], [4.159, 1.795, 10.507], [1.979, 8.216, 10.06], [9.777, 0.232, 5.971], [1.659, 7.179, 11.234], [1.121, 2.605, 8.748], [9.221, 0.616, 12.456], [4.651, 5.591, 5.431], [5.046, 5.304, 8.585], [5.757, 1.38, 6.746], [9.848, 9.494, 9.969], [10.267, 6.33, 7.786], [7.705, 1.089, 12.853], [6.161, 8.542, 8.089], [0.676, 4.146, 8.591], [4.484, 7.604, 12.327], [8.3, 8.687, 6.419], [2.06, 7.514, 8.572], [2.782, 2.344, 6.355], [4.286, 10.226, 12.312], [6.246, 7.569, 5.646], [6.214, 5.723, 7.554], [9.447, 8.033, 10.608], [0.96, 9.493, 10.086], [8.622, 6.646, 10.76], [2.756, 3.814, 5.667], [6.211, 10.37, 6.272], [6.709, 2.283, 10.768], [10.495, 1.789, 7.906], [9.468, 9.701, 8.425], [2.093, 6.323, 6.262], [4.251, 1.66, 6.133], [5.926, 8.884, 10.637], [1.256, 2.406, 10.349], [7.292, 6.812, 9.89], [6.706, 8.83, 6.592], [8.045, 3.649, 6.287], [4.508, 8.924, 11.424], [7.107, 3.6, 13.22], [3.29, 5.213, 6.25], [6.238, 6.519, 14.029], [10.287, 1.846, 12.496], [4.824, 6.632, 9.501], [3.977, 1.293, 12.062], [5.263, 4.001, 9.521], [3.78, 7.078, 14.818], [8.433, 6.496, 12.379], [1.117, 7.121, 7.301], [6.7, 2.32, 12.416], [1.428, 1.684, 5.706], [7.371, 4.934, 5.459], [9.78, 4.975, 8.553], [1.178, 2.497, 12.014], [6.162, 5.963, 5.948], [6.855, 2.518, 6.311], [9.676, 9.382, 6.854], [8.59, 4.231, 7.727], [10.389, 1.69, 6.275], [6.059, 7.762, 9.483], [3.717, 4.89, 7.78], [0.492, 8.458, 6.609], [4.654, 6.568, 13.555], [9.374, 5.373, 10.085], [5.476, 2.374, 9.73], [7.865, 6.398, 13.944], [3.572, 9.119, 24.569], [3.996, 3.834, 18.152], [7.971, 5.049, 17.447], [5.391, 5.404, 18.797], [1.823, 2.718, 24.139], [1.824, 7.967, 24.136], [7.259, 4.104, 19.176], [7.075, 6.678, 24.505], [4.724, 8.231, 19.445], [3.572, 5.303, 23.038], [5.323, 7.966, 24.137], [2.018, 0.709, 18.905], [4.354, 4.686, 16.376], [5.792, 2.836, 18.475], [0.793, 6.966, 15.453], [0.077, 0.053, 23.038], [1.616, 8.233, 19.408], [3.591, 5.789, 20.808], [0.071, 3.869, 24.562], [5.322, 9.433, 22.749], [1.992, 1.851, 20.517], [5.435, 1.689, 20.46], [5.502, 6.599, 20.46], [9.518, 5.86, 16.396], [8.892, 1.395, 20.352], [7.147, 2.67, 20.705], [0.074, 6.679, 24.505], [3.574, 1.429, 24.511], [1.824, 4.182, 22.747], [6.73, 9.475, 19.117], [4.471, 0.644, 16.975], [8.826, 9.437, 22.745], [1.825, 1.456, 22.557], [8.826, 6.708, 22.551], [8.823, 2.716, 24.131], [0.074, 9.12, 24.563], [1.181, 8.138, 17.085], [7.07, 3.867, 24.558], [5.32, 1.454, 22.551], [7.074, 1.427, 24.502], [3.117, 9.547, 19.353], [1.96, 6.0, 19.658], [5.323, 6.705, 22.553], [5.073, 0.326, 18.87], [5.322, 2.717, 24.132], [8.823, 4.186, 22.744], [8.829, 1.457, 22.549], [0.073, 5.302, 23.037], [1.826, 6.704, 22.553], [7.074, 0.051, 23.036], [10.375, 10.489, 20.958], [3.573, 3.87, 24.564], [3.318, 9.41, 17.218], [7.072, 5.302, 23.036], [3.573, 0.052, 23.042], [7.035, 5.317, 20.846], [6.924, 0.145, 20.885], [8.897, 1.789, 15.957], [7.226, 7.801, 20.004], [0.173, 2.459, 20.166], [1.826, 9.431, 22.745], [8.825, 7.969, 24.133], [8.52, 10.371, 18.868], [3.573, 6.677, 24.508], [0.074, 1.428, 24.508], [5.321, 4.184, 22.742], [0.263, 5.87, 20.628], [7.074, 9.118, 24.562], [8.67, 2.72, 18.714], [5.968, 0.971, 15.84], [2.101, 4.189, 18.769], [8.569, 7.554, 14.853], [7.066, 3.19, 15.582], [8.435, 9.986, 15.834], [0.257, 9.825, 16.654], [0.182, 7.898, 13.202], [2.343, 4.917, 15.023], [3.538, 0.234, 20.959], [10.056, 7.231, 17.846], [3.36, 2.249, 16.956], [0.197, 2.162, 17.478], [2.849, 5.116, 11.013], [6.538, 8.974, 17.202], [3.766, 2.81, 20.212], [0.276, 4.365, 16.351], [8.488, 5.133, 14.729], [4.006, 5.173, 13.116], [5.142, 2.026, 12.902], [9.668, 8.046, 20.408], [4.93, 7.126, 16.944], [2.605, 6.629, 17.696]]}, "structure_after_r2SCAN": {"cell_angstrom": [10.5, 10.5, 30.0], "elements": "O O O O O O O O O Si O O Si Si O Si Si Si O O O O O O O Si O O O O O Si O O O O O O O O O O Si Si Si O Si O O O Si O O O Si Si O O Si Si Si O Si O Si Si O O Si O Si Si O Hf O O Hf Hf Hf O O Hf Hf O O O O Hf O O O O Hf Hf Hf Hf Hf O O O O Hf Hf O O O Hf O Hf O O O Hf Hf O O Hf O O Hf O Hf O O O Hf Hf O O O O O O Hf O O O O O O O O O O Ac Ac O Sr Ac O O O Ac Sr O O O O O O Ac Ac O", "tags": "0110111011010100010100100010011100100001110011011111110100010000010011112111221212211112112211111122211222221222112122222212122111112212221211111111111111111111111", "positions_angstrom": [[2.528, 2.356, 7.974], [3.46, 8.888, 10.282], [9.212, 0.162, 10.83], [9.384, 2.866, 5.701], [2.534, 1.559, 12.515], [1.488, 3.93, 12.503], [9.61, 9.841, 13.328], [5.701, 1.542, 8.359], [4.187, 1.774, 10.493], [2.006, 8.229, 10.064], [9.777, 0.232, 5.971], [1.678, 7.181, 11.218], [1.121, 2.605, 8.748], [9.259, 0.594, 12.422], [4.651, 5.591, 5.431], [5.046, 5.304, 8.585], [5.757, 1.38, 6.746], [9.883, 9.51, 9.964], [10.267, 6.33, 7.786], [7.791, 1.183, 12.807], [6.161, 8.542, 8.089], [0.676, 4.146, 8.591], [4.661, 7.602, 12.337], [8.3, 8.687, 6.419], [2.06, 7.514, 8.572], [2.782, 2.344, 6.355], [4.332, 10.213, 12.329], [6.246, 7.569, 5.646], [6.214, 5.723, 7.554], [9.49, 8.033, 10.529], [1.0, 9.513, 10.046], [8.674, 6.657, 10.734], [2.756, 3.814, 5.667], [6.211, 10.37, 6.272], [6.767, 2.265, 10.675], [10.495, 1.789, 7.906], [9.468, 9.701, 8.425], [2.093, 6.323, 6.262], [4.251, 1.66, 6.133], [5.961, 8.925, 10.601], [1.279, 2.351, 10.322], [7.318, 6.817, 9.887], [6.706, 8.83, 6.592], [8.045, 3.649, 6.287], [4.574, 8.913, 11.446], [7.157, 3.714, 13.016], [3.29, 5.213, 6.25], [6.432, 6.364, 13.949], [10.379, 1.775, 12.501], [4.845, 6.638, 9.489], [4.052, 1.283, 12.059], [5.263, 3.993, 9.494], [3.994, 6.81, 14.736], [8.57, 6.455, 12.321], [1.117, 7.121, 7.301], [6.777, 2.381, 12.316], [1.428, 1.684, 5.706], [7.371, 4.934, 5.459], [9.78, 4.975, 8.553], [1.238, 2.446, 11.993], [6.162, 5.963, 5.948], [6.855, 2.518, 6.311], [9.676, 9.382, 6.854], [8.59, 4.231, 7.727], [10.389, 1.69, 6.275], [6.085, 7.765, 9.492], [3.717, 4.89, 7.78], [0.492, 8.458, 6.609], [4.854, 6.414, 13.432], [9.382, 5.358, 10.064], [5.487, 2.372, 9.723], [8.061, 6.192, 13.874], [3.932, 8.67, 24.311], [4.428, 3.27, 17.878], [8.289, 4.726, 17.273], [5.721, 4.934, 18.593], [2.183, 2.269, 23.88], [2.184, 7.518, 23.878], [7.666, 3.682, 18.971], [7.435, 6.229, 24.247], [5.071, 7.822, 19.276], [3.932, 4.854, 22.78], [5.683, 7.518, 23.879], [2.331, 0.293, 18.699], [4.785, 4.21, 16.144], [6.258, 2.399, 18.239], [1.068, 6.612, 15.247], [0.437, -0.395, 22.78], [2.01, 7.753, 19.127], [3.929, 5.34, 20.557], [0.431, 3.42, 24.304], [5.682, 8.985, 22.491], [2.402, 1.472, 20.268], [5.828, 1.271, 20.219], [5.849, 6.144, 20.21], [9.819, 5.569, 16.232], [9.273, 0.95, 20.09], [7.549, 2.226, 20.493], [0.434, 6.23, 24.247], [3.934, 0.98, 24.253], [2.184, 3.734, 22.489], [7.027, 9.048, 18.921], [5.007, 0.018, 16.671], [9.186, 8.989, 22.487], [2.185, 1.007, 22.299], [9.186, 6.26, 22.293], [9.183, 2.267, 23.873], [0.434, 8.672, 24.305], [1.571, 7.786, 16.859], [7.43, 3.418, 24.3], [5.68, 1.006, 22.293], [7.434, 0.979, 24.244], [3.453, 9.143, 19.112], [2.34, 5.488, 19.349], [5.683, 6.257, 22.295], [5.393, -0.067, 18.65], [5.682, 2.268, 23.874], [9.183, 3.737, 22.486], [9.189, 1.009, 22.291], [0.433, 4.854, 22.778], [2.186, 6.256, 22.295], [7.434, -0.398, 22.778], [10.684, 10.0, 20.699], [3.933, 3.421, 24.306], [3.636, 8.909, 17.024], [7.432, 4.854, 22.778], [3.933, -0.397, 22.784], [7.394, 4.887, 20.629], [7.266, -0.317, 20.641], [9.302, 1.518, 15.732], [7.579, 7.305, 19.605], [0.543, 2.006, 19.995], [2.186, 8.982, 22.487], [9.185, 7.52, 23.875], [8.801, 9.954, 18.556], [3.933, 6.229, 24.25], [0.434, 0.979, 24.25], [5.681, 3.735, 22.484], [0.656, 5.367, 20.324], [7.434, 8.67, 24.304], [9.082, 2.325, 18.497], [6.445, 0.61, 15.545], [2.5, 3.615, 18.522], [8.783, 7.321, 14.802], [7.418, 2.887, 15.415], [8.718, 9.736, 15.789], [0.702, 9.405, 16.216], [0.374, 7.859, 13.294], [2.628, 4.66, 14.959], [3.887, -0.17, 20.719], [10.37, 6.959, 17.628], [3.897, 1.647, 16.769], [0.632, 1.841, 17.251], [2.827, 5.098, 10.95], [6.58, 8.79, 16.962], [4.204, 2.412, 19.993], [0.571, 4.076, 16.213], [8.756, 4.908, 14.556], [4.213, 5.084, 12.835], [5.24, 2.022, 12.843], [10.037, 7.576, 20.142], [5.292, 6.653, 16.781], [2.898, 6.071, 17.363]]}, "run_times": ["melt and quench of 2 cells with the learned potential PET-MAD, 64 runs (163 atoms): 2,123 to 6,211 s each on 4 vCPUs (AMD EPYC, Intel Xeon).", "r²SCAN relaxation, 128 runs (163 atoms): 343 to 2,501 s each on 16 vCPUs (AMD EPYC, Intel Xeon).", "HSE06 single point, 4 runs (163 atoms): 776 to 2,224 s each on 16 vCPUs (AMD EPYC, Intel Xeon)."]}